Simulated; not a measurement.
{"title": "On bare rutile TiO₂(110), one Ti atom takes 1 hfac", "sort": "removal by an acid", "process": "A model of a step in thermal atomic layer etching. Materials and reagents are varied systematically, so this pair needn't be a known or workable etch.", "surface": "bare rutile TiO₂(110). The reacting atom is one of the top Ti atoms, chosen for its low coordination. It starts with 5 O as neighbours.", "notation": "Each energy is that of its equation's right side less the left, so it's negative where energy is released. What isn't in square brackets is a gas. hfac is hexafluoroacetylacetonate.", "series": [{"series": "On oxides, a metal atom takes 1 hfac", "what_changes": "the surface", "here": "bare rutile TiO₂(110)"}, {"series": "On the (110) face of a rutile dioxide, a metal atom takes 1 hfac", "what_changes": "the compound", "here": "TiO₂"}, {"series": "On bare rutile TiO₂(110), one Ti atom takes 1 of an anionic ligand", "what_changes": "the ligand", "here": "hfac"}, {"series": "On bare rutile TiO₂(110), one Ti atom takes one hfac after another", "what_changes": "their number", "here": 1}], "method": {"slab": "The slab was cut from the bulk crystal, with 3 trilayers, of which the lowest is held. Its back has split water, which stands in for the crystal below. For this record DFT relaxed all but the 54 held atoms of the slab's 126 (Ti₃₆H₁₂O₇₈), in a periodic cell of 10.97 by 10.97 Å at 72° (1.15 nm²) that is 30 Å high.", "dft": "Plane-wave PAW DFT in our DFT code, with a cutoff of 570 eV (around which the plane waves fade out), the Γ point alone, Gaussian smearing of 0.02 eV and a dipole correction. Each gas is one molecule in a box, at the same cutoff. Structures were converged on r²SCAN+rVV10's own forces, to 0.03 eV/Å unless a doubt says otherwise, by our optimiser, in which a learned potential only chooses the next point. Each energy is then a single point with a search for lower electronic states, magnetic ones included. The values in HSE06-D3(BJ), rev-vdW-DF2, RPBE and ωB97M-V are such single points on r²SCAN+rVV10's structures, and not those methods' own minima or saddles. RPBE has no dispersion term, so can put a state that dispersion binds, as it does a large adsorbed molecule, far too high. VASP 6.6.1 repeated r²SCAN+rVV10's single points, with its own PAW datasets and a cutoff of 600 eV.", "search": "Each changed surface was searched with the potential PET-MAD-S 1.6, learned from r²SCAN without spin, with D3(BJ) added, in 432 relaxations from random starts, short hot dynamics, ligands placed anew, hops of anions and hops of protons. Only forms in which every ligand is whole and bonded to the reacting atom, and no other metal atom has moved by over 1.6 Å, were counted. Those counts include a deeper search, from new starts and with more moves of anions, for the surface with 1 hfac on its Ti atom and 1 H on its O atoms. Molecules' shapes and spins were searched with the learned potential OrbMol-v2. DFT relaxed the lowest one or few of each, and its own lowest is given. A lower form may exist."}, "known_errors": ["This sort missed our check against whether acetylacetone etches oxide powders continuously, a little or not at all, which tests only an order. Over 9 cases, the energy of an atom's whole removal from one flat face in r²SCAN+rVV10 put 7 of 20 like pairs (35%) in the measured order, where the mark was 75% and chance gives 50%. So these energies alone don't tell which oxides an acid etches. No other acid was tested. Split afterwards, 4 of 6 pairs of one valence were right, but only 3 of the other 14. The likely reason is that these energies lack the entropy of the gas that is used up, and so favour a metal that takes more ligands.", "A search with twice the effort and another seed led DFT to a form of one of the changed surfaces over 0.1 eV lower in 11 of 46 repeated cases (by up to 1.33 eV). Those repeats were made without any deeper search. On halides, slabs with 1.5 to 2.1 times the atoms changed 12 cases' energies by 0.076 eV on average (2.1% of their mean size), and by at most 0.22. VASP, on the same structures and where it found the same total moments, changed 26 cases' energies by 0.035 eV on average (1.3% of their mean size), and by at most 0.18. A finer k-mesh changed 24 cases' energies by 0.007 eV on average (0.2% of their mean size), and by at most 0.08.", "With two or more ligands on the atom, one search alone can miss a far lower form. ", "Molecules and crystals passed our check of the changes between like cases, against measured or tabulated enthalpies, which include the vibrations that these energies lack. r²SCAN+rVV10's mean errors, with their shares of the enthalpies' mean size, were 0.17 eV (5%) for 19 sublimations of halides, 0.10 eV (9%) for 13 gaseous dimers and adducts, 0.31 eV (33%) for 9 gas reactions that each exchange two to four F for Cl (half of it from InF₃ alone) and 0.33 eV (35%) for 4 reactions that form gaseous acetylacetonates. In the first two groups its values mostly lie above the enthalpies. On r²SCAN+rVV10's structures the four shares were 4, 8, 50 and 52% in HSE06-D3(BJ); 11, 10, 39 and 46% in rev-vdW-DF2; 43, 42, 41 and 53% in RPBE; 4, 5, 35 and 24% in ωB97M-V.", "Energies are electronic ones, extrapolated to no smearing, with no zero-point, thermal or entropy terms and no spin–orbit coupling. They hold for this slab and coverage, and the slab's size wasn't varied for this case.", "These are differences between minima. No barrier was calculated, nor any decomposition of the ligands, and each gas is the one written molecule, though some would condense or form larger ones."], "doubts": ["Some of these results are doubtful; see the notes after them."], "values": [{"quantity": "energy to take up the last ligand from its acid", "definition": "[the starting surface] + Hhfac → [the surface with 1 hfac on its Ti atom and 1 H on its O atoms]", "eV": {"r²SCAN+rVV10": -2.25, "HSE06-D3(BJ)": -2.19, "rev-vdW-DF2": -1.78, "RPBE": -0.1, "ωB97M-V": -2.34, "r²SCAN+rVV10 in VASP": -2.24}, "agreement": "The 4 methods with dispersion agree on the sign, and span 0.56 eV, or 25% of r²SCAN+rVV10's value. RPBE, without dispersion, has the same sign as r²SCAN+rVV10."}], "states": {"about": "All of these are r²SCAN+rVV10's, unless a key names another method. An atom's number is its place in the cell, and a bonded neighbour is any atom within about 1.3 times the sum of the covalent radii. A slab's gap and edges are those of the whole thin slab at its k-points, surface states and underside included, so they aren't the material's own. The dipole is the whole cell's, and is positive where its positive end is on top. Numbers differ from state to state. Positions are those of the reacting atom, its ligands and their bonded neighbours, or of the atoms around a vacancy, with the vacuum along +z.", "each": [{"state": "the starting surface", "formula": "Ti₃₆H₁₂O₇₈", "bonded_neighbours_Å": {"Ti98": "O86 1.79, O110 1.94, O109 1.94, O119 1.94, O118 1.94"}, "bonds_that_tie_it_to_the_surface_Å": {"Ti98": [1.79, 1.94, 1.94, 1.94, 1.94]}, "bader_charges_e": {"Ti98": 2.33}, "gap_eV": {"r²SCAN+rVV10": 2.27, "HSE06-D3(BJ)": 3.43}, "band_edges_from_the_vacuum_eV": {"r²SCAN+rVV10": {"highest_filled": -7.53, "lowest_empty": -5.26}, "HSE06-D3(BJ)": {"highest_filled": -8.27, "lowest_empty": -4.84}}, "dipole_e_Å": -0.52, "positions_Å": "O86 2.40 1.74 12.84; Ti98 2.40 1.73 14.64; O109 0.49 1.84 14.97; O110 2.87 3.58 14.97; O118 1.93 -0.13 14.95; O119 4.31 1.62 14.95"}, {"state": "the surface with 1 hfac on its Ti atom and 1 H on its O atoms", "formula": "Ti₃₆C₅H₁₄O₈₀F₆", "other_starts_relaxed_by_dft_lie_higher_by_eV": [0.01, 0.42], "bonded_neighbours_Å": {"Ti98": "O86 1.93, O109 1.93, O118 1.93, O110 1.96, O119 1.97, O127 2.04", "H141": "O122 0.96"}, "bonds_that_tie_it_to_the_surface_Å": {"Ti98": [1.93, 1.93, 1.93, 1.96, 1.97]}, "ligands'_bonds_to_metal_atoms_Å": ["hfac: O127–Ti98 2.04, O139–Ti97 2.01"], "rise_from_its_starting_place_Å": 0.15, "bader_charges_e": {"Ti98": 2.38, "O127": -1.23, "O139": -1.22, "sum over the ligands": -0.69}, "gap_eV": {"r²SCAN+rVV10": 2.25, "HSE06-D3(BJ)": 3.32}, "band_edges_from_the_vacuum_eV": {"r²SCAN+rVV10": {"highest_filled": -7.28, "lowest_empty": -5.03}, "HSE06-D3(BJ)": {"highest_filled": -7.95, "lowest_empty": -4.63}}, "dipole_e_Å": -0.37, "positions_Å": "O86 2.42 1.75 12.86; Ti97 0.00 0.01 14.80; Ti98 2.39 1.74 14.79; O109 0.46 1.88 14.79; O110 2.89 3.63 14.89; O118 1.95 -0.14 14.82; O119 4.35 1.62 14.87; O122 0.51 4.30 16.11; O127 2.33 1.75 16.83; C128 2.65 1.00 17.79; C129 3.91 1.43 18.57; F130 4.63 0.39 18.97; F131 4.68 2.23 17.82; F132 3.53 2.13 19.66; C133 1.94 -0.09 18.29; C134 0.70 -0.49 17.79; C135 -0.05 -1.57 18.58; F136 -1.06 -2.09 17.87; F137 -0.58 -1.02 19.69; F138 0.75 -2.57 18.96; O139 0.07 -0.01 16.82; H140 2.35 -0.62 19.13; H141 0.89 3.77 16.82"}, {"state": "Hhfac", "formula": "C₅H₂O₂F₆", "bonded_neighbours_Å": {"H1": "O14 1.01"}, "bader_charges_e": {"H1": 0.65, "O14": -1.16}}]}, "notes_on_the_results": {"doubts": ["Binding on this face swings with the number of layers. On the bare slab, split water is bound about 0.1 eV (8%) more strongly than the mean for six and seven layers, and NH₃ within 2% of it. The slab's highest filled level lies in its lower half, about 0.3 eV inside the upper half's gap."]}, "run_times": ["r²SCAN+rVV10 relaxation in our DFT code, with the learned potential PET-MAD choosing the steps, 4 runs (126 to 141 atoms): 57 to 167 s each on 16 vCPUs (AMD EPYC, Intel Xeon).", "r²SCAN+rVV10 single point in our DFT code, with a search for lower electronic states, 4 runs (126 to 141 atoms): 87 to 338 s each on 16 vCPUs (AMD EPYC, Intel Xeon).", "search for low forms with the learned potential PET-MAD and D3(BJ), 4 runs (129 to 141 atoms): 2,153 to 6,318 s each on 16 vCPUs (AMD EPYC).", "search for low forms with the learned potential PET-MAD and D3(BJ) (126 atoms): 2,694 s on 32 vCPUs (AMD EPYC).", "rev-vdW-DF2 single point in our DFT code, with a search for lower electronic states, 2 runs (126 to 141 atoms): 41 to 150 s each on 16 vCPUs (AMD EPYC, Intel Xeon).", "RPBE single point in our DFT code, with a search for lower electronic states, 2 runs (126 to 141 atoms): 26 to 58 s each on 16 vCPUs (AMD EPYC, Intel Xeon).", "HSE06-D3(BJ) single point in our DFT code, with a search for lower electronic states (126 atoms): 19 s on one H200.", "ωB97M-V single point in our DFT code, with a search for lower electronic states (126 atoms): 35 s on one H100.", "HSE06-D3(BJ) single point in our DFT code, with a search for lower electronic states (141 atoms): 893 s on 16 vCPUs (Intel Xeon).", "ωB97M-V single point in our DFT code, with a search for lower electronic states (141 atoms): 1,467 s on 16 vCPUs (AMD EPYC).", "search for a molecule's low forms with the learned potential OrbMol-v2 (15 atoms): 82 s on 8 vCPUs (AMD EPYC).", "r²SCAN+rVV10 relaxation of a molecule in our DFT code, with the learned potential OrbMol-v2 choosing the steps (15 atoms): 27 s on 16 vCPUs (AMD EPYC).", "r²SCAN+rVV10 single point of a molecule in our DFT code, with a search for lower electronic states (15 atoms): 29 s on 16 vCPUs (AMD EPYC).", "rev-vdW-DF2 single point of a molecule in our DFT code, with a search for lower electronic states (15 atoms): 20 s on 16 vCPUs (AMD EPYC).", "RPBE single point of a molecule in our DFT code, with a search for lower electronic states (15 atoms): 13 s on 16 vCPUs (AMD EPYC).", "HSE06-D3(BJ) single point of a molecule in our DFT code, with a search for lower electronic states (15 atoms): 19 s on one H200.", "ωB97M-V single point of a molecule in our DFT code, with a search for lower electronic states (15 atoms): 22 s on one H200."]}